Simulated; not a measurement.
{"formula": "Ba3PdAl10O20", "space_group": "C2/m", "property": "band gap", "method": {"name": "HSE06, without phonons or spin–orbit coupling, but for the values that name the coupling", "program": "dft", "known_error": "We have no test on such crystals, and in our tests on nine compounds of Pd, Pt or Ir without moments, none an oxide, fluoride or chloride, HSE06 missed the measured gap by 0.3 eV on average, either way."}, "notes": ["If this gap lies between the filled and the empty d levels of Pd, excitations within that shell can absorb light far below it.", "Coordinates of k are in the reciprocal axes of the conventional cell."], "structure": {"cell": {"a": 15.597, "b": 11.328, "c": 5.031, "beta": 107.85}, "sites": [["Ba", "2a", 0, 0, 0], ["Ba", "4i", 0.2773, 0, 0.2553], ["Pd", "2b", 0, 0.5, 0], ["Al", "4h", 0, 0.3651, 0.5], ["Al", "8j", 0.1357, 0.287, 0.1647], ["Al", "8j", 0.147, 0.14, 0.6605], ["O", "4i", 0.1066, 0, 0.5331], ["O", "4i", 0.436, 0, 0.5967], ["O", "8j", 0.0702, 0.3753, 0.8817], ["O", "8j", 0.0855, 0.2553, 0.4344], ["O", "8j", 0.138, 0.1518, 0.999], ["O", "8j", 0.2387, 0.3563, 0.3085]], "relaxed_in": "r²SCAN", "starting_structure": "a guess, made by putting other elements into another crystal's structure, and relaxing or resizing it with learned potentials"}, "values": {"band_gap_eV": 3.96, "gap_type": "indirect", "valence_top_at": "zone-boundary point k = (0, 0, 0.5)", "conduction_bottom_at": "zone-boundary point k = (1, 0, −0.5)", "least_direct_gap_eV": 3.99, "least_direct_gap_at": "zone-boundary point k = (0.5, 0.5, −0.5)", "band_gap_with_spin_orbit_eV": 3.97}, "ground_state": {"method": "r²SCAN", "program": "dft", "energy_above_hull_meV_per_atom": 0, "band_gap_eV": 2.54, "magnetic_order": "none"}, "notes_on_the_results": {"notes": ["The gap with spin–orbit coupling is HSE06's, plus the 0.01 eV that the coupling adds to the gap in r²SCAN on this structure."]}, "run_times": {"this_property": ["HSE06 single point (34 atoms, 24 k-points): 27 s on 16 vCPUs (AMD EPYC).", "r²SCAN+SOC single point with band energies (34 atoms, 24 k-points, with a search for the band edges over many further k-points): 32 s on 16 vCPUs (AMD EPYC).", "Together these used 16 vCPU-minutes.", "Of these, the runs added for a study of the band edges with spin–orbit coupling (methods run: r²SCAN+SOC) used 8.5 vCPU-minutes.", "A calculation may also rest on runs that weren't added for it."]}}